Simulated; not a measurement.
{"film": "amorphous SiO₂ with one OH group to six Si", "guest": "Cu", "method": "Plane-wave PAW DFT in our DFT code, at Γ, in fixed periodic cells with one added atom of the guest. Many starts were proposed by a learned potential, and r²SCAN found every structure here, with a cutoff of 330 eV, coarse grids and a held total spin. Energies are single points at those structures, with a free spin and the program's search for lower electronic states, in r²SCAN, r²SCAN+rVV10 and PBEsol at 570 eV, and in HSE06 and DD-PBE0 at 510 eV. (The cutoffs are smooth, and the program's warnings quote their upper ends, 10% higher.) Another method may prefer another site, spin or path than r²SCAN's. DD-PBE0 is PBE0 with 1/ε∞ of exact exchange, here 0.47. A full shell with a wide gap was tested for a magnetic state only in r²SCAN. There is no spin–orbit coupling, and no thermal or zero-point term. A cell's highest filled and lowest empty Kohn–Sham levels are given where they lie at the guest, shifted for its images, which can put them outside the gap.", "cells": "The film is modelled by 5 periodic cells, with no surface, which were chosen from 12 for a low energy and a wide gap. Each was built from chosen groups, with no dangling bond, by Wooten, Winer and Weaire's bond switching on our own rough springs, at a chosen 2.15 g/cm³, so its chemistry is assumed, and a deposited film has more defects. The learned potential PET-MAD-S 1.6 then relaxed each, with or without a brief anneal, and kept whichever of 60 or more local disturbances lowered it, and r²SCAN+rVV10 relaxed it to zero stress. This record uses 3 of them.", "check_against_measurements": "We found no measured energy of solution or charge level to check these against. Ten ions' bonds in silica, two silicate glasses and As₂Se₃ were a mean of 3.7% from those in X-ray absorption, and mostly too long, which missed our mark of 3%. The measured ions have compensating charges nearby, which these lack, and six are in a glass of another composition.", "known_errors": "Cells scatter by a median 0.14 eV, and in 10 trials another seed's first search moved the stablest energy by a mean of 0.15 eV (each about 6% of a typical one), and at worst by 0.65 eV. In cells four times as large, 9 energies at charge +1 moved by a mean of 0.02 eV (about 1%), 16 at +2 by 0.10 eV (2%), and 10 at higher charges by 0.25 eV (5%), and at worst by 0.53 eV. About a tenth of charged sites have a potential that is centred away from the guest, and can be further off. VASP's r²SCAN, at the same structures, differed from 21 energies of solution by a mean of 0.04 eV (1.5%). A search twice as hard found a site over 0.1 eV lower for 16 of 81 charges, and ended that much higher for 3. Real films have rarer and deeper sites, and other defects, than a few small cells do, and their density may differ.", "film_alone": {"atoms_in_a_cell": {"Si": 36, "O": 75, "H": 6}, "density_g_per_cm3": 2.2, "r²SCAN_permittivity_at_Γ_as_a_median_of_three_cells": {"static": 3.94, "optical": 2.13}, "gap_at_Γ_eV": {"r²SCAN": 6.36, "r²SCAN+rVV10": 6.23, "PBEsol": 5.64, "HSE06": 7.5, "DD-PBE0": 10.59}}, "definitions": "An energy of solution is that of moving one atom from its own crystal (fcc Cu, relaxed in each semilocal method on a dense mesh), or from the vacuum, to the lowest site found in a cell. Any electrons go to or from the middle of that method's gap. A real contact sets another Fermi level, and each eV higher adds the charge × 1 eV, so a negative energy needn't mean that the metal dissolves. A charge is the whole cell's, and needn't be the guest's oxidation state. Its images are corrected by Kumagai and Oba's scheme. Charges from −1 to +2 were tried. A learned potential relaxed over 100 starts in a cell, in its voids and its bonds, and at each charge r²SCAN relaxed the lowest few and some others. The guest replaces no atom, so a slow reaction with the film could end lower. A charge has values only if r²SCAN leaves no loose electron, hole or spin in the film in at least half of the cells, though the film's own bonds may take up or give a pair of electrons. A level under 0 or over the gap lies in a band. Two of the film's atoms count as bonded up to 0.33 Å over their covalent radii's sum, unless both are Si, Ge, B or P and they share two or more N, O or C neighbours. A bond is listed as broken or made only if their distance also changes by over 0.5 Å, and a metal's contacts with metals, Si or Ge aren't listed.", "stablest_charge_at_mid-gap": {"r²SCAN": "+1", "r²SCAN+rVV10": "+1", "PBEsol": "+1", "HSE06": "+1", "DD-PBE0": "+1"}, "its_mean_energy_of_solution_eV": {"from_its_crystal": {"r²SCAN": 1.59, "r²SCAN+rVV10": 1.52, "PBEsol": 1.74}, "from_the_free_atom": {"r²SCAN": -2.3, "r²SCAN+rVV10": -2.61, "PBEsol": -2.33, "HSE06": -2.13, "DD-PBE0": -2.52}}, "references'_moments_μB": {"the_free_atom": 1.0}, "mean_charge_levels_over_the_valence_edge_eV": {"r²SCAN": {"+2/+1": 0.52, "+1/−1": 4.0}, "r²SCAN+rVV10": {"+2/+1": 0.53, "+1/−1": 3.99}, "PBEsol": {"+2/+1": 0.08, "+1/−1": 3.67}, "HSE06": {"+2/+1": 1.39, "+1/−1": 5.04}, "DD-PBE0": {"+2/+1": 3.77, "+1/−1": 7.11}}, "methods_agree_on": {"the_stablest_charge": true, "the_sign_from_its_crystal": true, "the_sign_from_the_free_atom": true}, "by_charge": {"−1": {"mean_from_its_crystal_eV": {"r²SCAN": 3.22, "r²SCAN+rVV10": 3.27, "PBEsol": 3.44}, "mean_from_the_free_atom_eV": {"r²SCAN": -0.67, "r²SCAN+rVV10": -0.86, "PBEsol": -0.64, "HSE06": 0.44, "DD-PBE0": 1.1}, "r²SCAN_lowest_sites": {"cell 1": {"from_its_crystal_eV": 3.45, "charge_correction_in_that_eV": 0.4, "film's_bonds_changed": {"broken": {"O–H": 1}}, "neighbours_Å": "H 1.46, O 1.82, H 2.02, H 2.03", "guest's_Bader_charge_e": 0.37, "cell's_moment_μB": 0, "highest_filled_level": {"over_the_film's_valence_edge_eV": 3.93, "share_on_the_guest": 0.73}, "atoms_within_3.6_Å_of_the_guest_xyz": "H 0.37 1.18 -0.78; O -0.47 -1.35 1.13; H -1.23 1.20 1.05; H 1.62 1.15 0.41; O 1.32 -1.79 -1.72; O 2.45 1.18 0.96; O -2.10 1.28 1.52; Si -1.88 -1.84 1.61; O 2.98 -1.38 0.30; O -1.24 -2.49 -1.85; Si 0.27 -3.02 -1.63; O -3.16 -1.12 0.87; Si -3.33 0.49 0.86; Si 3.20 -0.17 1.38; Si 2.88 -1.60 -1.31; O 0.44 2.36 2.63"}, "cell 2": {"from_its_crystal_eV": 3.25, "charge_correction_in_that_eV": 0.4, "film's_bonds_changed": {"broken": {"O–H": 1}}, "neighbours_Å": "H 1.48, O 1.83", "guest's_Bader_charge_e": 0.41, "cell's_moment_μB": 0, "highest_filled_level": {"over_the_film's_valence_edge_eV": 4.79, "share_on_the_guest": 0.85}, "atoms_within_3.6_Å_of_the_guest_xyz": "H -0.52 1.38 -0.13; O 0.56 -1.74 0.16; H 0.34 2.50 -0.73; O 0.73 0.84 -3.03; Si 0.86 -3.24 0.37; O 0.83 3.33 -1.01; O -1.73 -2.33 2.09"}, "cell 3": {"from_its_crystal_eV": 2.97, "charge_correction_in_that_eV": 0.41, "film's_bonds_changed": {"broken": {"O–H": 2}, "made": {"H–H": 1}}, "neighbours_Å": "O 1.83, O 1.84", "guest's_Bader_charge_e": 0.65, "cell's_moment_μB": 0, "highest_filled_level": {"over_the_film's_valence_edge_eV": 4.36, "share_on_the_guest": 0.81}, "atoms_within_3.6_Å_of_the_guest_xyz": "O 1.55 0.40 0.88; O -1.69 -0.52 -0.50; Si -2.26 -1.00 0.89; H 2.12 -1.00 1.38; O -2.01 0.13 2.06; Si 2.83 1.26 0.52; O 2.13 -0.51 -2.34; O -1.61 -2.44 1.38; H 0.97 -3.18 0.34; H 0.46 -3.43 -0.14; O 2.50 -1.90 1.62; O 0.04 -2.05 -2.89"}}}, "0": {"mean_from_its_crystal_eV": {"r²SCAN": 2.66, "r²SCAN+rVV10": 2.64, "PBEsol": 3.07}, "mean_from_the_free_atom_eV": {"r²SCAN": -1.24, "r²SCAN+rVV10": -1.49, "PBEsol": -1.01, "HSE06": -0.46, "DD-PBE0": -0.54}, "r²SCAN_lowest_sites": {"cell 1": {"from_its_crystal_eV": 2.6, "film's_bonds_changed": {"broken": {"O–H": 1}}, "neighbours_Å": "H 1.48, O 1.87, O 2.12, O 2.16", "guest's_Bader_charge_e": 0.97, "cell's_moment_μB": 1.0, "guest's_Hirshfeld_moment_μB": 0.67, "highest_filled_level": {"over_the_film's_valence_edge_eV": 2.27, "share_on_the_guest": 0.41}, "lowest_empty_level": {"over_the_film's_valence_edge_eV": 3.97, "share_on_the_guest": 0.62}, "atoms_within_3.6_Å_of_the_guest_xyz": "H 0.04 1.24 -0.80; O -0.24 -1.77 0.55; O 2.10 0.12 0.22; O -1.91 0.56 0.83; H -1.88 1.54 0.91; H 2.43 0.95 -0.16; O 0.59 1.76 2.11; Si -1.61 -2.39 1.03; O -0.07 -0.55 3.18; Si -3.23 -0.19 0.23; O -2.92 -1.76 0.26; Si 3.25 -0.93 0.80; Si 0.18 3.22 1.56"}, "cell 2": {"from_its_crystal_eV": 2.79, "film's_bonds_changed": {"broken": {"O–H": 1}}, "neighbours_Å": "H 1.48, O 1.85, O 2.24, O 2.29", "guest's_Bader_charge_e": 0.89, "cell's_moment_μB": 1.0, "guest's_Hirshfeld_moment_μB": 0.62, "highest_filled_level": {"over_the_film's_valence_edge_eV": 2.59, "share_on_the_guest": 0.4}, "lowest_empty_level": {"over_the_film's_valence_edge_eV": 4.27, "share_on_the_guest": 0.56}, "atoms_within_3.6_Å_of_the_guest_xyz": "H 0.95 0.95 0.64; O 0.97 -1.15 -1.08; O -1.70 -1.46 -0.16; O -1.80 1.41 0.06; H -1.35 -2.26 0.26; O -1.82 0.08 -2.19; Si -2.14 -1.45 -1.74; Si -2.40 1.41 -1.46; Si 1.98 -1.00 -2.28; O 0.21 -3.13 1.48; O -1.36 2.07 2.54; Si -2.39 2.29 1.32"}, "cell 3": {"from_its_crystal_eV": 2.59, "film's_bonds_changed": {"broken": {"O–H": 2}, "made": {"O–H": 1}}, "neighbours_Å": "H 1.50, O 1.84, O 2.06", "guest's_Bader_charge_e": 0.87, "cell's_moment_μB": 1.0, "guest's_Hirshfeld_moment_μB": 0.58, "highest_filled_level": {"over_the_film's_valence_edge_eV": 2.04, "share_on_the_guest": 0.4}, "lowest_empty_level": {"over_the_film's_valence_edge_eV": 3.73, "share_on_the_guest": 0.53}, "atoms_within_3.6_Å_of_the_guest_xyz": "H -0.13 0.98 -1.13; O 1.49 0.07 1.08; O -1.78 -0.98 -0.35; H -2.38 -0.42 -0.85; O -1.64 -0.39 2.12; Si -2.24 -1.54 1.15; H 2.15 -1.46 1.59; Si 2.83 0.88 0.74; O 2.15 -1.00 -2.07; O 2.48 2.23 -0.12; O 0.00 -2.44 -2.55; O -1.47 -2.95 1.31"}}}, "+1": {"mean_from_its_crystal_eV": {"r²SCAN": 1.59, "r²SCAN+rVV10": 1.52, "PBEsol": 1.74}, "mean_from_the_free_atom_eV": {"r²SCAN": -2.3, "r²SCAN+rVV10": -2.61, "PBEsol": -2.33, "HSE06": -2.13, "DD-PBE0": -2.52}, "r²SCAN_lowest_sites": {"cell 1": {"from_its_crystal_eV": 1.59, "charge_correction_in_that_eV": 0.39, "film's_bonds_changed": "none", "neighbours_Å": "O 1.92, O 1.95, O 2.37", "guest's_Bader_charge_e": 0.75, "cell's_moment_μB": 0, "highest_filled_level": {"over_the_film's_valence_edge_eV": 1.81, "share_on_the_guest": 0.86}, "atoms_within_3.6_Å_of_the_guest_xyz": "O -0.02 -1.81 -0.64; O -0.60 1.83 0.30; O 2.23 0.53 -0.61; H 0.57 -1.90 -1.41; H -0.75 2.17 1.22; O -2.57 0.41 -0.44; Si -1.93 1.87 -0.70; O 2.71 -1.40 0.93; Si 3.01 -0.92 -0.57; Si -0.20 -3.22 0.22; O -1.40 1.92 -2.21; O 0.13 0.06 -3.26; Si 2.76 1.77 0.33; O 2.24 1.60 1.82"}, "cell 2": {"from_its_crystal_eV": 1.64, "charge_correction_in_that_eV": 0.39, "film's_bonds_changed": "none", "neighbours_Å": "O 1.89, O 1.93", "guest's_Bader_charge_e": 0.75, "cell's_moment_μB": 0, "highest_filled_level": {"over_the_film's_valence_edge_eV": 1.22, "share_on_the_guest": 0.89}, "atoms_within_3.6_Å_of_the_guest_xyz": "O 1.52 -0.28 -1.10; O -1.59 0.12 1.09; H 2.37 -0.50 -0.69; O 0.14 -1.07 2.51; Si -1.32 -0.43 2.65; O -0.12 -0.21 -3.02; Si -3.08 0.13 0.30; Si 1.44 -0.01 -2.76; O -2.79 0.99 -1.03; O -0.18 3.22 0.59"}, "cell 3": {"from_its_crystal_eV": 1.55, "charge_correction_in_that_eV": 0.4, "film's_bonds_changed": "none", "neighbours_Å": "O 1.91, O 1.92", "guest's_Bader_charge_e": 0.74, "cell's_moment_μB": 0, "highest_filled_level": {"over_the_film's_valence_edge_eV": 1.19, "share_on_the_guest": 0.88}, "atoms_within_3.6_Å_of_the_guest_xyz": "O 1.45 1.04 -0.67; O -1.51 -1.01 0.64; H 1.51 1.84 -0.09; O -0.84 2.51 -0.67; O 1.00 1.04 2.38; Si -2.50 -1.43 -0.65; Si -1.95 -0.97 2.28; O -2.88 -0.12 -1.52; O -1.61 -2.40 -1.61; O -0.61 -0.86 3.17; Si 2.67 1.06 -1.78; O -1.16 1.23 -2.95; Si 0.73 2.62 2.24; Si 0.83 -0.17 3.47; O -0.82 2.91 1.90"}}}, "+2": {"mean_from_its_crystal_eV": {"r²SCAN": 4.25, "r²SCAN+rVV10": 4.11, "PBEsol": 4.49}, "mean_from_the_free_atom_eV": {"r²SCAN": 0.35, "r²SCAN+rVV10": -0.03, "PBEsol": 0.41, "HSE06": 0.23, "DD-PBE0": -1.0}, "r²SCAN_lowest_sites": {"cell 1": {"from_its_crystal_eV": 3.93, "charge_correction_in_that_eV": 1.62, "film's_bonds_changed": "none", "neighbours_Å": "O 1.93, O 1.96, O 2.01, O 2.02, O 2.46", "guest's_Bader_charge_e": 1.33, "cell's_moment_μB": 1.0, "guest's_Hirshfeld_moment_μB": 0.73, "lowest_empty_level": {"over_the_film's_valence_edge_eV": -0.14, "share_on_the_guest": 0.72}, "atoms_within_3.6_Å_of_the_guest_xyz": "O 1.65 -0.48 0.89; O 0.91 -0.40 -1.69; O -1.68 0.68 -0.87; O -1.07 0.95 1.43; O -0.86 -2.30 0.24; H 1.69 0.13 -1.94; O 1.50 2.08 0.86; Si -2.47 1.03 0.56; H -1.26 -2.48 -0.62; H -1.02 1.22 2.37; Si 2.28 0.90 1.62; O -1.28 -1.39 -2.46; Si -2.13 -0.01 -2.33; Si 0.30 -1.47 -2.84; Si 2.65 -1.79 0.51; O -3.30 -0.27 0.91; O 2.02 -2.89 -0.45"}, "cell 2": {"from_its_crystal_eV": 4.3, "charge_correction_in_that_eV": 1.61, "film's_bonds_changed": "none", "neighbours_Å": "O 1.95, O 2.06, O 2.12, O 2.13, O 2.19", "guest's_Bader_charge_e": 1.32, "cell's_moment_μB": 1.0, "guest's_Hirshfeld_moment_μB": 0.74, "lowest_empty_level": {"over_the_film's_valence_edge_eV": -0.56, "share_on_the_guest": 0.73}, "atoms_within_3.6_Å_of_the_guest_xyz": "O 0.35 1.10 -1.57; O -0.94 -1.10 1.46; O 0.42 1.80 1.05; O -1.99 -0.41 -0.63; O 1.70 -1.24 -0.60; H -0.44 1.49 -1.99; H 2.44 -1.36 0.01; Si -2.45 -1.23 0.72; Si -1.01 2.66 1.29; O 2.57 1.72 -0.47; Si 1.96 1.52 -1.93; O 0.51 -1.48 -2.76; O -2.06 1.62 1.93; Si 1.95 2.50 0.80; Si 2.00 -1.26 -2.26; Si -2.70 0.06 -2.08; O -1.49 3.11 -0.17; Si -0.62 -1.70 3.01; O -2.34 1.65 -2.17"}, "cell 3": {"from_its_crystal_eV": 4.52, "charge_correction_in_that_eV": 1.65, "film's_bonds_changed": "none", "neighbours_Å": "O 1.87, O 1.89, O 1.98, O 2.47", "guest's_Bader_charge_e": 1.3, "cell's_moment_μB": 1.0, "guest's_Hirshfeld_moment_μB": 0.73, "lowest_empty_level": {"over_the_film's_valence_edge_eV": -1.16, "share_on_the_guest": 0.72}, "atoms_within_3.6_Å_of_the_guest_xyz": "O 1.46 -0.70 -0.94; O -1.21 0.40 1.40; O -0.06 1.66 -1.08; H 1.72 -0.07 -1.67; O 1.20 1.31 1.72; H -0.93 1.91 -1.44; Si -0.06 0.82 2.61; O -2.84 1.01 -0.49; O -2.51 -1.55 -1.05; Si -2.71 1.19 1.10; Si 1.37 2.40 -1.58; Si 2.83 -1.48 -0.34; O 0.26 -0.54 3.33; O 2.98 -1.13 1.21; O 2.19 2.66 -0.24; O 2.13 1.26 -2.48"}}}}, "run_times": ["the guest's starting places, by geometry alone, 3 runs: 9 s each on 4 vCPUs (AMD EPYC).", "relaxations with a learned potential, and not DFT, 24 runs (118 atoms): 7 to 35 s each on one shared H100.", "relaxations at each charge, in r²SCAN at the searches' cutoff, in our DFT code, 3 runs (118 atoms): 72 to 88 s each on one H200.", "single points in r²SCAN, then r²SCAN+rVV10, then PBEsol, with the search for lower states, in our DFT code, 15 runs (117 to 118 atoms): 43 to 280 s each on 8 vCPUs (AMD EPYC, Intel Xeon).", "single points in HSE06, then DD-PBE0, with the search for lower states, in our DFT code, 15 runs (117 to 118 atoms): 13 to 44 s each on one H200.", "relaxations at each charge, in r²SCAN at the searches' cutoff, in our DFT code, 2 runs (118 atoms): 435 to 600 s each on 4 vCPUs (AMD EPYC, Intel Xeon).", "relaxations of the film with the guest taken out, in r²SCAN at the searches' cutoff, in our DFT code, 3 runs (117 atoms): 500 to 1,098 s each on 4 vCPUs (AMD EPYC, Intel Xeon).", "single points in r²SCAN, with the search for lower states, in our DFT code, 3 runs (117 atoms): 111 to 283 s each on 8 vCPUs (AMD EPYC, Intel Xeon).", "the free atom in r²SCAN, in our DFT code (1 atoms): 21 s on 8 vCPUs (AMD EPYC).", "the free atom in r²SCAN+rVV10, in our DFT code (1 atoms): 31 s on 8 vCPUs (AMD EPYC).", "the free atom in PBEsol, in our DFT code (1 atoms): 10 s on 8 vCPUs (AMD EPYC).", "the free atom in HSE06, in our DFT code (1 atoms): 35 s on 8 vCPUs (AMD EPYC).", "the free atom in DD-PBE0, in our DFT code (1 atoms): 60 s on 8 vCPUs (AMD EPYC).", "the guest's own crystal, relaxed in r²SCAN, in our DFT code (1 atoms): 8 s on 8 vCPUs (AMD EPYC).", "the guest's own crystal, relaxed in r²SCAN+rVV10, in our DFT code (1 atoms): 10 s on 8 vCPUs (AMD EPYC).", "the guest's own crystal, relaxed in PBEsol, in our DFT code (1 atoms): 7 s on 8 vCPUs (AMD EPYC)."]}